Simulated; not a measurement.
{"material": "P6₃/mmc Ti₂InN(0001) on Pnma CoB(001)", "family": "joints between two conductors", "design": {"substrate": "CoB", "film": "Ti2InN", "fit": 1}, "method": "One abrupt interface between two stoichiometric slabs in vacuum, at 0 K, with the film strained to the substrate. Indices are on the axes of each space group's standard setting. Each crystal was relaxed beforehand in r²SCAN+rVV10 in VASP. The learned potential PET-MAD ranked its faces and endings, and with D3 chose the arrangement, and but for magnetic metals and some other magnets set the film's thinning and inner displacements and each slab's far face, which DFT holds as they are. r²SCAN+rVV10 in our DFT code (PAW, 480 eV, dipole correction) relaxed up to 6 Å on each side of the interface, and the same atoms of each slab alone, for up to three pairs of endings. The values are those of the pair with the highest work of separation less the cost of its two cuts, which is the potential's less what the bare slabs gain in DFT.", "check_against_measurements": {"summary": "The works were compared with published values for 30 pairs. The 6 pairs of solid elements, whose values rest on estimated surface energies, were 0.27 J/m² off (root mean square), but the 24 of a metal on a carbide, nitride or boride, mostly measured as liquid drops and then raised by 28% (the median by which the solid metals' calculated surface energies exceed their liquids' measured surface tensions), were 1.3 J/m² too high on average, and their differences hardly beat predicting none (1.15 against 1.26 J/m²). The work functions of 41 faces, nearly all of elements, were 0.31 eV off, and 0.11 eV too low on average. Works between other compounds, and the distance, are unchecked. About a fifth of the library was added after this comparison: most of its magnets, ordered alloys and semimetals, every crystal of over 24 atoms, and those with Pr, Nd or a noble gas.", "properties": {"work of separation": {"bar": "missed, with an error in a change of 1.18 J/m², against a bar of 0.45 and 1.44 for predicting no change", "least_change_taken_as_resolved": "1.45 J/m²"}, "contact potential": {"bar": "missed, with an error in a change of 0.41 eV, against a bar of 0.30 and 0.82 for predicting no change", "least_change_taken_as_resolved": "0.45 eV"}}}, "warnings": ["Nothing tests how far the two crystals would react in time, or whether this interface could be grown. Other faces, endings or oxygen contents can give very different values."], "substrate": {"formula": "CoB", "space_group": "Pnma", "lattice_lengths_A": [5.106, 3.041, 3.88], "face": "(001)", "cells_in_the_ending": 1, "outer_planes_before_relaxing": "CoB, CoB at 1.0 Å, CoB at 1.9 Å, CoB at 2.9 Å", "on_the_relaxed_bare_face": "each element's outermost atom lies at a depth of 0.0 Å for B and 0.0 Å for Co", "bare_work_function_eV": 5.27}, "film": {"formula": "Ti2InN", "space_group": "P6_3/mmc", "lattice_lengths_A": [3.065, 3.065, 13.999], "face": "(0001)", "cells_in_the_ending": 1, "outer_planes_before_relaxing": "Ti, N at 1.1 Å, Ti at 2.2 Å", "on_the_relaxed_bare_face": "each element's outermost atom lies at a depth of 0.0 Å for Ti, 1.1 Å for N and 4.7 Å for In", "note": "The lattice lengths are the unstrained crystal's, and the bare levels the strained film's.", "bare_work_function_eV": 4.8}, "fit": "2 cells of Ti₂InN(0001) on 1 of CoB(001), with [11-20] along [010], in 15.5 Å² and 40 atoms; the film is strained by −0.8% and −3.8% in the plane and +1.6% along its normal", "values": {"work_of_separation_J_per_m2": 6.59, "shortest_distance_across_A": 2.34, "contact_potential_eV": -0.47}, "standard_errors": {}, "definitions": {"work_of_separation_J_per_m2": "The energy to part the interface into two relaxed slabs, with the film still strained.", "shortest_distance_across_A": "The shortest distance between an atom of the substrate and one of the film.", "contact_potential_eV": "The film's work function less the substrate's, on the bare faces that join."}, "search": ["the learned potential PET-MAD, with D3's dispersion, relaxed 64 placings of 4 pairs of endings, and has a work of separation of 6.89 J/m² for this one", "CoB ends, before relaxing and in one cell of its face, in CoB, CoB at 1.0 Å, CoB at 1.9 Å, CoB at 2.9 Å", "Ti₂InN ends, before relaxing and in one cell of its face, in Ti, N at 1.1 Å, Ti at 2.2 Å"], "other_endings": ["in the same DFT with CoB ending in another arrangement of the same planes, which ranks 0.57 J/m² behind: contact potential −0.13 eV and work of separation 5.92 J/m², with a bare work function of 4.93 eV for CoB and Ti–Co nearest across (its joined cell's furthest atom, of Ti, moved 0.16 Å)"], "bonding": "shortest distance across 2.34 Å (Ti–B, the film's atom first); contacts within 1.17 times their covalent radii and 0.7 Å of both atoms' shortest: Ti–B 25.8 per nm² at 2.34–2.53 Å, Ti–Co 38.6 per nm² at 2.37–3.03 Å", "structure": {"cell_A": [[3.041, 0.0, 0.0], [0.0, 5.106, 0.0], [0.0, 0.0, 38.4]], "symbols": "Co B B Co Co B B Co Co B B Co Co B B Co Co B B Co Co B B Co In Ti N Ti In Ti N Ti In Ti N Ti In Ti N Ti", "substrate_atoms": 24, "positions_from_the_learned_potential_A": [[2.28, 3.6, 7.25], [0.76, 4.87, 7.24], [2.28, 0.35, 7.85], [0.76, 1.63, 8.11], [0.76, 4.14, 9.12], [2.28, 2.75, 9.06], [0.76, 2.35, 10.03], [2.28, 0.93, 10.03], [2.28, 3.47, 11.01], [0.76, 4.94, 10.99], [2.28, 0.17, 11.96], [0.76, 1.65, 11.96], [0.76, 4.2, 12.92], [2.28, 2.72, 12.92], [0.76, 2.4, 13.88], [2.28, 0.92, 13.87], [2.28, 3.48, 14.86], [0.76, 4.93, 14.87], [2.28, 0.17, 15.8], [0.76, 1.64, 15.74], [0.76, 4.2, 16.85], [2.28, 2.79, 16.8], [0.76, 2.34, 17.7], [2.28, 0.99, 17.61], [0.77, 2.47, 31.16], [2.28, 3.33, 28.69], [0.76, 4.18, 27.55], [0.76, 2.47, 26.41], [2.28, 3.32, 24.04], [0.76, 2.49, 21.67], [0.76, 4.15, 20.52], [2.28, 3.3, 19.25], [2.29, 5.03, 31.16], [0.76, 0.78, 28.69], [2.28, 1.62, 27.55], [2.28, 5.02, 26.41], [0.76, 0.76, 24.04], [2.28, 5.01, 21.67], [2.28, 1.64, 20.59], [0.76, 0.77, 19.44]], "relaxed_positions_A": [[2.28, 3.6, 7.25], [0.76, 4.87, 7.24], [2.28, 0.35, 7.85], [0.76, 1.63, 8.11], [0.76, 4.14, 9.12], [2.28, 2.75, 9.06], [0.76, 2.35, 10.03], [2.28, 0.93, 10.03], [2.28, 3.47, 11.01], [0.76, 4.94, 10.99], [2.28, 0.17, 11.96], [0.76, 1.65, 11.96], [0.76, 4.2, 12.92], [2.28, 2.72, 12.92], [0.76, 2.39, 13.89], [2.28, 0.91, 13.89], [2.28, 3.47, 14.87], [0.76, 4.92, 14.88], [2.28, 0.16, 15.82], [0.76, 1.65, 15.78], [0.76, 4.21, 16.9], [2.28, 2.78, 16.82], [0.76, 2.34, 17.73], [2.28, 0.98, 17.64], [0.77, 2.45, 31.24], [2.28, 3.3, 28.76], [0.76, 4.15, 27.63], [0.76, 2.44, 26.49], [2.28, 3.29, 24.11], [0.76, 2.48, 21.71], [0.76, 4.14, 20.56], [2.28, 3.29, 19.31], [2.29, 5.0, 31.24], [0.76, 0.75, 28.76], [2.28, 1.6, 27.63], [2.28, 4.99, 26.49], [0.76, 0.74, 24.11], [2.28, 4.99, 21.71], [2.28, 1.63, 20.64], [0.76, 0.75, 19.45]], "largest_force_eV_per_A": 0.012}, "run_times": ["structure search with the learned potential PET-MAD and D3 (40 atoms): 119 s on 16 vCPUs (AMD EPYC).", "r²SCAN+rVV10 relaxation of a slab in our DFT code, 5 runs (16 to 40 atoms): 27 to 123 s each on 16 vCPUs (AMD EPYC, Intel Xeon).", "r²SCAN+rVV10 single point of a slab in our DFT code, 5 runs (16 to 40 atoms): 13 to 74 s each on 16 vCPUs (AMD EPYC, Intel Xeon)."]}